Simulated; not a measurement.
{"formula": "Sr5P3F", "space_group": "P6_3/mcm", "property": "refractive index and optical absorption", "method": {"name": "r²SCAN+rVV10 by independent particles, moved to HSE06's gap, without excitons, local fields, phonons or spin–orbit coupling", "program": "dft", "known_error": "In our tests on 54 crystals with direct gaps over 1.2 eV, it missed the refractive index measured below the gap by 3% on average, while Abbe numbers were about a quarter too high, and absorption near the edge was often only half the measured."}, "notes": ["The onsets share the error of HSE06's gap. In our tests on 150 semiconductors to which it gave 1 to 4 eV, HSE06 missed the measured gap by 0.3 eV on average, and was up to about 1 eV too narrow in ionic ones.", "The remaining notes are on the crystal's structure and ground state.", "The gap in r²SCAN+rVV10 is typically 20 to 30% too narrow, by our tests."], "caution": "Some of these results are doubtful; see the notes after them.", "structure": {"cell": {"a": 8.726, "c": 6.895}, "sites": [["Sr", "4d", "1/3", "2/3", 0], ["Sr", "6g", 0.2471, 0, 0.25], ["P", "6g", 0.6078, 0, 0.25], ["F", "2b", 0, 0, 0]], "relaxed_in": "r²SCAN+rVV10", "starting_structure": "a guess, made by putting other elements into another crystal's structure, and relaxing or resizing it with learned potentials"}, "values": {"refractive_index_at_long_wavelengths": 2.65, "electronic_permittivity": 7.02, "refractive_index_at_589_nm": 3.05, "refractive_index_at_589_nm_by_polarisation": {"across c": 3.05, "along c": 3.07}, "birefringence_at_long_wavelengths": 0.045, "birefringence_at_589_nm": 0.018, "abbe_number": null, "onset_of_direct_absorption_at_1_per_μm_eV": 1.66, "onset_above_band_gap_eV": 0.16, "onset_of_direct_absorption_at_10_per_μm_eV": 2.7, "direct_absorption_at_589_nm_per_μm": 2.4, "efficiency_of_an_ideal_solar_cell_0.5_μm_thick_by_direct_absorption_percent": 26.0}, "ground_state": {"method": "r²SCAN+rVV10", "program": "dft", "energy_above_hull_meV_per_atom": 0, "magnetic_order": "none"}, "notes_on_the_results": {"notes": ["Every transition is moved up by 0.32 eV, which makes the least direct gap 1.51 eV, as in HSE06. That is also its band gap.", "The transition across r²SCAN+rVV10's least direct gap, at Γ, is allowed: its Kane energy 2|p|²/m is 1.14 eV, as a mean over polarisations (0.00 across c and 3.4 along c).", "Some polarisation reaches 1 per μm at 1.53 eV, and at 2.30 eV all of them do, a spread of 0.76 eV. By axis, it is first reached at 2.30 eV across c and 1.53 eV along c.", "Up to 9 eV, the mean ε₂, smoothed, has peaks of 10 at 3.2 eV, 11 at 4.4 eV and 6.6 at 5.6 eV.", "Light of 589 nm lies above the direct gap, so the index there is the real part of a complex one, which we haven't tested and which can change fast with the wavelength. The mean index rises by 0.3742 from 656 to 486 nm, for an Abbe number of 5.5, which doesn't count, since the crystal absorbs at or near those wavelengths.", "Sunlight (AM1.5G) offers 28.8 mA/cm² above the band gap of 1.51 eV, of which a film 500 nm thick on a mirror, with no reflection at its front, absorbs 23.4. With only the radiative loss of a perfect absorber with that gap, a film's efficiency would be 26.0%."]}, "run_times": {"this_property": ["HSE06 single point with band energies (18 atoms, 36 k-points, bands at 2 k-points): 34 s on 16 vCPUs (AMD EPYC).", "r²SCAN+rVV10 single point with independent-particle optics, 2 runs (18 atoms, 4×4×4 k-mesh): 67 s (1 k-point for the optics, 78 empty bands) and 25 min (133 empty bands) on 4 vCPUs (Intel Xeon).", "Together these used 1.9 vCPU-hours."]}}